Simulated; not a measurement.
{"series": "Capture at the (0/-1) level of Cr on a cation's site, in several hosts", "what_changes": "the host", "about": "These values are gathered from the members' own records, and the series may have further members that aren't given here. A pair of members is compared in the methods that have both. The methods disagree on it if two put it in opposite orders, each by more than any stated margin, and it's otherwise too close to tell if one is within that margin. Signs are counted likewise. A percentage is null where the mean size is within the margin. Agreement between methods doesn't show that they're right.", "quantities": [{"quantity": "the level above the valence band, in eV", "methods_and_checks": ["DFT, in supercells of 120 to 224 sites, with the screened hybrid HSE06, r²SCAN with 1/ε∞ of exact exchange (DD-r²SCAN), the middle-range hybrid HISS and plain r²SCAN. Each has its own band edges and its own curves, along the line between the two charges' minima. A small v is a vacancy. HSE06's levels passed their lab check, missing 55 measured ones, mostly in Si, Ge and GaN, by 0.13 eV on average (10% of the gap), while HISS's and r²SCAN's failed it. HSE06's differences within a host missed by 0.14 eV, nearly their own mean size, its only three in oxides were about 0.4 eV too shallow, and no gate oxide or silicon nitride was checked."], "members": [{"member": "Cr_Ga in In₀.₅Ga₀.₅As, with In and Ga in alternate (001) planes (the real alloy is mostly random)", "note": "It's outside the gap in r²SCAN.", "DD-r²SCAN": 0.53}, {"member": "Cr_Ga in zinc-blende GaSb", "note": "Its own record has further notes.", "DD-r²SCAN": 0.34}, {"member": "Cr_Ga in zinc-blende GaAs", "HSE06": 0.62, "HISS": 0.53}, {"member": "Cr_In in zinc-blende InP", "DD-r²SCAN": 0.94}, {"member": "Cr_Cd in zinc-blende CdTe", "note": "Its own record has further notes.", "HSE06": 1.35, "DD-r²SCAN": 1.45, "HISS": 1.56}, {"member": "Cr_B in zinc-blende BAs", "note": "Its own record has further notes.", "HISS": 1.18}, {"member": "Cr_Al in zinc-blende AlAs", "HSE06": 0.99, "DD-r²SCAN": 1.18, "HISS": 0.94, "r²SCAN": 1.05}, {"member": "Cr_Zn in zinc-blende ZnTe", "note": "Its own record has further notes.", "HSE06": 1.28, "DD-r²SCAN": 1.34, "r²SCAN": 0.99}, {"member": "Cr_Ga in zinc-blende GaP", "HISS": 0.92, "r²SCAN": 0.95}, {"member": "Cr_Zn in zinc-blende ZnSe", "HSE06": 2.14, "DD-r²SCAN": 2.28}, {"member": "Cr_Sn in rutile SnO₂", "DD-r²SCAN": 1.82, "r²SCAN": 1.28}, {"member": "Cr_Ga in wurtzite GaN", "note": "It's outside the gap in r²SCAN.", "HSE06": 3.01, "DD-r²SCAN": 3.24, "HISS": 3.14, "r²SCAN": 2.72}, {"member": "Cr_Ti in tetragonal SrTiO₃", "note": "Its own record has further notes.", "HSE06": 1.29, "DD-r²SCAN": 1.36, "HISS": 1.38, "r²SCAN": 0.97}, {"member": "Cr_Zn in zinc-blende ZnS", "HSE06": 2.69, "DD-r²SCAN": 2.92, "HISS": 3.08, "r²SCAN": 2.11}, {"member": "Cr_Ti in rutile TiO₂", "note": "Its own record has further notes.", "DD-r²SCAN": 0.99}, {"member": "Cr_Ti in anatase TiO₂", "note": "Its own record has further notes.", "HSE06": 1.81, "DD-r²SCAN": 1.85, "HISS": 1.98, "r²SCAN": 1.45}, {"member": "Cr_Ge in rutile GeO₂", "HSE06": 1.54}, {"member": "Cr_La in hexagonal La₂O₃", "note": "Its own record has further notes.", "HSE06": 2.92, "DD-r²SCAN": 3.45, "HISS": 3.35, "r²SCAN": 2.52}, {"member": "Cr_Zr in monoclinic ZrO₂", "HSE06": 1.54, "HISS": 1.66, "r²SCAN": 1.21}, {"member": "Cr_Al in wurtzite AlN", "HSE06": 3.59, "DD-r²SCAN": 4.05, "HISS": 3.86, "r²SCAN": 3.29}, {"member": "Cr_Hf in Hf₀.₅Zr₀.₅O₂ in hafnia's polar orthorhombic form, with Hf and Zr in alternate (001) planes", "HSE06": 1.66, "DD-r²SCAN": 1.8, "HISS": 1.8, "r²SCAN": 1.32}, {"member": "Cr_Hf in monoclinic HfO₂", "HSE06": 1.49, "DD-r²SCAN": 1.64, "HISS": 1.62}, {"member": "Cr_Si in β-Si₃N₄", "HSE06": 2.55, "DD-r²SCAN": 2.84, "HISS": 2.67, "r²SCAN": 2.28}, {"member": "Cr_B in cubic BN", "HSE06": 4.29, "DD-r²SCAN": 4.71, "HISS": 4.64, "r²SCAN": 3.9}, {"member": "Cr_Si in orthorhombic Si₂N₂O", "HSE06": 3.3, "DD-r²SCAN": 3.73, "HISS": 3.44, "r²SCAN": 2.99}, {"member": "Cr_Si in α-quartz SiO₂", "note": "Its own record has further notes.", "HSE06": 4.7, "DD-r²SCAN": 5.68, "HISS": 5.0, "r²SCAN": 4.18}, {"member": "Cr_Al in α-Al₂O₃", "HSE06": 5.94, "DD-r²SCAN": 6.85, "HISS": 6.35, "r²SCAN": 5.5}]}, {"quantity": "the mean of the two charges' relaxation energies, in eV", "methods_and_checks": ["DFT, in supercells of 120 to 224 sites, with the screened hybrid HSE06, r²SCAN with 1/ε∞ of exact exchange (DD-r²SCAN), the middle-range hybrid HISS and plain r²SCAN. Each has its own band edges and its own curves, along the line between the two charges' minima. A small v is a vacancy. These missed their lab check: 20 in HSE06, mostly in GaN, were too large by 0.17 eV on average (53% of their mean), as an offset and not a factor, though changes within a host were good to 28%."], "members": [{"member": "Cr_Ga in In₀.₅Ga₀.₅As, with In and Ga in alternate (001) planes (the real alloy is mostly random)", "note": "HISS's rests on an extended curve."}, {"member": "Cr_Ga in zinc-blende GaSb", "note": "Its own record has further notes. HISS's rests on an extended curve.", "HSE06": 0.09, "DD-r²SCAN": 0.07, "HISS": 0.09, "r²SCAN": 0.07}, {"member": "Cr_Ga in zinc-blende GaAs"}, {"member": "Cr_In in zinc-blende InP", "HISS": 0.22}, {"member": "Cr_Cd in zinc-blende CdTe", "note": "Its own record has further notes."}, {"member": "Cr_B in zinc-blende BAs", "note": "Its own record has further notes."}, {"member": "Cr_Al in zinc-blende AlAs"}, {"member": "Cr_Zn in zinc-blende ZnTe", "note": "Its own record has further notes."}, {"member": "Cr_Ga in zinc-blende GaP"}, {"member": "Cr_Zn in zinc-blende ZnSe", "HSE06": 0.22, "DD-r²SCAN": 0.22, "HISS": 0.23}, {"member": "Cr_Sn in rutile SnO₂", "DD-r²SCAN": 0.9, "r²SCAN": 0.74}, {"member": "Cr_Ga in wurtzite GaN", "HSE06": 0.7, "r²SCAN": 0.54}, {"member": "Cr_Ti in tetragonal SrTiO₃", "note": "Its own record has further notes.", "r²SCAN": 0.88}, {"member": "Cr_Zn in zinc-blende ZnS", "r²SCAN": 0.26}, {"member": "Cr_Ti in rutile TiO₂", "note": "Its own record has further notes.", "HSE06": 1.03, "HISS": 1.14, "r²SCAN": 0.78}, {"member": "Cr_Ti in anatase TiO₂", "note": "Its own record has further notes.", "HSE06": 1.1, "DD-r²SCAN": 1.1, "HISS": 1.21}, {"member": "Cr_Ge in rutile GeO₂", "HSE06": 0.87}, {"member": "Cr_La in hexagonal La₂O₃", "note": "Its own record has further notes.", "HSE06": 1.81, "DD-r²SCAN": 1.89, "HISS": 1.95, "r²SCAN": 1.58}, {"member": "Cr_Zr in monoclinic ZrO₂", "HSE06": 1.21, "HISS": 1.32, "r²SCAN": 1.01}, {"member": "Cr_Al in wurtzite AlN", "r²SCAN": 0.74}, {"member": "Cr_Hf in Hf₀.₅Zr₀.₅O₂ in hafnia's polar orthorhombic form, with Hf and Zr in alternate (001) planes", "HSE06": 1.26, "DD-r²SCAN": 1.28, "r²SCAN": 1.09}, {"member": "Cr_Hf in monoclinic HfO₂", "r²SCAN": 0.99}, {"member": "Cr_Si in β-Si₃N₄", "HSE06": 0.87, "DD-r²SCAN": 0.94, "HISS": 0.97, "r²SCAN": 0.8}, {"member": "Cr_B in cubic BN"}, {"member": "Cr_Si in orthorhombic Si₂N₂O", "r²SCAN": 1.06}, {"member": "Cr_Si in α-quartz SiO₂", "note": "Its own record has further notes.", "HSE06": 1.61, "DD-r²SCAN": 1.81, "r²SCAN": 1.5}, {"member": "Cr_Al in α-Al₂O₃", "HSE06": 1.64, "r²SCAN": 1.55}]}, {"quantity": "the classical barrier to capturing an electron, in eV, where the level is in the gap and the curves give one under 2.5", "methods_and_checks": ["DFT, in supercells of 120 to 224 sites, with the screened hybrid HSE06, r²SCAN with 1/ε∞ of exact exchange (DD-r²SCAN), the middle-range hybrid HISS and plain r²SCAN. Each has its own band edges and its own curves, along the line between the two charges' minima. A small v is a vacancy. These missed their lab check: half of 16 in HSE06 were 0.12 to 2.3 eV where the measured activation energy is under 0.09, so a high one doesn't show that the real capture is slow."], "members": [{"member": "Cr_Ga in In₀.₅Ga₀.₅As, with In and Ga in alternate (001) planes (the real alloy is mostly random)", "HSE06": 0.01, "DD-r²SCAN": 0.0}, {"member": "Cr_Ga in zinc-blende GaSb", "note": "Its own record has further notes. HSE06's, DD-r²SCAN's, HISS's and r²SCAN's rest on an extended curve.", "r²SCAN": 0.02}, {"member": "Cr_Ga in zinc-blende GaAs", "note": "HSE06's, DD-r²SCAN's, HISS's and r²SCAN's rest on an extended curve.", "r²SCAN": 0.06}, {"member": "Cr_In in zinc-blende InP", "note": "HSE06's, DD-r²SCAN's, HISS's and r²SCAN's rest on an extended curve.", "r²SCAN": 0.0}, {"member": "Cr_Cd in zinc-blende CdTe", "note": "Its own record has further notes.", "HSE06": 0.0, "DD-r²SCAN": 0.04, "HISS": 0.02, "r²SCAN": 0.0}, {"member": "Cr_B in zinc-blende BAs", "note": "Its own record has further notes. HSE06's, DD-r²SCAN's and HISS's rest on an extended curve."}, {"member": "Cr_Al in zinc-blende AlAs", "note": "HSE06's and r²SCAN's rest on an extended curve."}, {"member": "Cr_Zn in zinc-blende ZnTe", "note": "Its own record has further notes."}, {"member": "Cr_Ga in zinc-blende GaP", "note": "HSE06's, DD-r²SCAN's and r²SCAN's rest on an extended curve."}, {"member": "Cr_Zn in zinc-blende ZnSe", "HSE06": 0.0, "HISS": 0.03, "r²SCAN": 0.0}, {"member": "Cr_Sn in rutile SnO₂", "HSE06": 0.03, "r²SCAN": 0.02}, {"member": "Cr_Ga in wurtzite GaN", "HSE06": 0.09, "DD-r²SCAN": 0.03, "HISS": 0.0}, {"member": "Cr_Ti in tetragonal SrTiO₃", "note": "Its own record has further notes.", "r²SCAN": 0.05}, {"member": "Cr_Zn in zinc-blende ZnS"}, {"member": "Cr_Ti in rutile TiO₂", "note": "Its own record has further notes."}, {"member": "Cr_Ti in anatase TiO₂", "note": "Its own record has further notes. r²SCAN's rests on an extended curve.", "r²SCAN": 0.0}, {"member": "Cr_Ge in rutile GeO₂"}, {"member": "Cr_La in hexagonal La₂O₃", "note": "Its own record has further notes. HSE06's, DD-r²SCAN's, HISS's and r²SCAN's rest on an extended curve.", "HSE06": 0.07, "HISS": 0.09, "r²SCAN": 0.0}, {"member": "Cr_Zr in monoclinic ZrO₂", "HSE06": 1.1, "DD-r²SCAN": 1.66, "HISS": 1.55, "r²SCAN": 0.74}, {"member": "Cr_Al in wurtzite AlN"}, {"member": "Cr_Hf in Hf₀.₅Zr₀.₅O₂ in hafnia's polar orthorhombic form, with Hf and Zr in alternate (001) planes"}, {"member": "Cr_Hf in monoclinic HfO₂"}, {"member": "Cr_Si in β-Si₃N₄", "note": "HSE06's, HISS's and r²SCAN's rest on an extended curve."}, {"member": "Cr_B in cubic BN", "note": "DD-r²SCAN's and r²SCAN's rest on an extended curve."}, {"member": "Cr_Si in orthorhombic Si₂N₂O", "note": "HSE06's, DD-r²SCAN's, HISS's and r²SCAN's rest on an extended curve."}, {"member": "Cr_Si in α-quartz SiO₂", "note": "Its own record has further notes. HSE06's, DD-r²SCAN's, HISS's and r²SCAN's rest on an extended curve."}, {"member": "Cr_Al in α-Al₂O₃", "note": "HSE06's, DD-r²SCAN's, HISS's and r²SCAN's rest on an extended curve.", "HSE06": 0.04, "r²SCAN": 0.0}]}, {"quantity": "the classical barrier to capturing a hole, in eV, where the level is in the gap and the curves give one under 2.5", "methods_and_checks": ["DFT, in supercells of 120 to 224 sites, with the screened hybrid HSE06, r²SCAN with 1/ε∞ of exact exchange (DD-r²SCAN), the middle-range hybrid HISS and plain r²SCAN. Each has its own band edges and its own curves, along the line between the two charges' minima. A small v is a vacancy. These missed their lab check: half of 16 in HSE06 were 0.12 to 2.3 eV where the measured activation energy is under 0.09, so a high one doesn't show that the real capture is slow."], "members": [{"member": "Cr_Ga in In₀.₅Ga₀.₅As, with In and Ga in alternate (001) planes (the real alloy is mostly random)", "note": "HSE06's, DD-r²SCAN's and HISS's rest on an extended curve.", "HISS": 0.04}, {"member": "Cr_Ga in zinc-blende GaSb", "note": "Its own record has further notes. HSE06's, DD-r²SCAN's, HISS's and r²SCAN's rest on an extended curve.", "HSE06": 0.08, "HISS": 0.02}, {"member": "Cr_Ga in zinc-blende GaAs", "note": "HSE06's, DD-r²SCAN's, HISS's and r²SCAN's rest on an extended curve."}, {"member": "Cr_In in zinc-blende InP", "note": "HSE06's, DD-r²SCAN's, HISS's and r²SCAN's rest on an extended curve."}, {"member": "Cr_Cd in zinc-blende CdTe", "note": "Its own record has further notes. HSE06's and r²SCAN's rest on an extended curve."}, {"member": "Cr_B in zinc-blende BAs", "note": "Its own record has further notes. HSE06's, DD-r²SCAN's and HISS's rest on an extended curve."}, {"member": "Cr_Al in zinc-blende AlAs", "note": "HSE06's, DD-r²SCAN's, HISS's and r²SCAN's rest on an extended curve."}, {"member": "Cr_Zn in zinc-blende ZnTe", "note": "Its own record has further notes. HSE06's and r²SCAN's rest on an extended curve."}, {"member": "Cr_Ga in zinc-blende GaP", "note": "HSE06's, DD-r²SCAN's, HISS's and r²SCAN's rest on an extended curve."}, {"member": "Cr_Zn in zinc-blende ZnSe", "note": "HSE06's is over 2.5."}, {"member": "Cr_Sn in rutile SnO₂", "note": "DD-r²SCAN's rests on an extended curve."}, {"member": "Cr_Ga in wurtzite GaN", "note": "HSE06's, DD-r²SCAN's and HISS's rest on an extended curve."}, {"member": "Cr_Ti in tetragonal SrTiO₃", "note": "Its own record has further notes. HSE06's, DD-r²SCAN's, HISS's and r²SCAN's rest on an extended curve.", "HSE06": 0.01, "DD-r²SCAN": 0.02, "HISS": 0.01, "r²SCAN": 0.0}, {"member": "Cr_Zn in zinc-blende ZnS", "note": "HSE06's is over 2.5."}, {"member": "Cr_Ti in rutile TiO₂", "note": "Its own record has further notes. DD-r²SCAN's rests on an extended curve.", "HSE06": 0.0, "DD-r²SCAN": 0.01, "HISS": 0.0, "r²SCAN": 0.0}, {"member": "Cr_Ti in anatase TiO₂", "note": "Its own record has further notes. HSE06's, DD-r²SCAN's, HISS's and r²SCAN's rest on an extended curve.", "r²SCAN": 0.09}, {"member": "Cr_Ge in rutile GeO₂", "note": "r²SCAN's rests on an extended curve.", "r²SCAN": 0.05}, {"member": "Cr_La in hexagonal La₂O₃", "note": "Its own record has further notes. HSE06's is not found, as the level stops moving. DD-r²SCAN's, HISS's and r²SCAN's rest on an extended curve."}, {"member": "Cr_Zr in monoclinic ZrO₂", "note": "r²SCAN's rests on an extended curve.", "HSE06": 0.07, "HISS": 0.08, "r²SCAN": 0.03}, {"member": "Cr_Al in wurtzite AlN", "note": "HSE06's, HISS's and r²SCAN's rest on an extended curve."}, {"member": "Cr_Hf in Hf₀.₅Zr₀.₅O₂ in hafnia's polar orthorhombic form, with Hf and Zr in alternate (001) planes", "note": "r²SCAN's rests on an extended curve.", "HSE06": 0.08, "HISS": 0.08, "r²SCAN": 0.03}, {"member": "Cr_Hf in monoclinic HfO₂", "note": "r²SCAN's rests on an extended curve.", "HSE06": 0.07, "HISS": 0.07, "r²SCAN": 0.03}, {"member": "Cr_Si in β-Si₃N₄", "note": "HSE06's and DD-r²SCAN's rest on an extended curve."}, {"member": "Cr_B in cubic BN", "note": "HSE06's is over 2.5."}, {"member": "Cr_Si in orthorhombic Si₂N₂O", "note": "DD-r²SCAN's and r²SCAN's rest on an extended curve."}, {"member": "Cr_Si in α-quartz SiO₂", "note": "Its own record has further notes. r²SCAN's rests on an extended curve."}, {"member": "Cr_Al in α-Al₂O₃", "note": "HSE06's is over 2.5."}]}]}